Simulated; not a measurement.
{"formula": "Ti4Ni3Pt2", "space_group": "C2/m", "property": "plasma frequency and Fermi velocity", "method": {"name": "r²SCAN", "program": "The DFT code and BoltzTraP2 26.3.1", "known_error": "In our tests on 28 metals, its plasma frequencies missed the measured ones by 13% in the median and were mostly too high, most of all in the magnets Fe and FeSn, at 1.7 and 2.6 times the measured."}, "notes": ["BoltzTraP2 interpolated the bands from 5201 irreducible k-points. The sums over the Fermi surface are at 300 K, without spin–orbit coupling. The plasma frequency is Drude's, unscreened. All electrons are taken to have one mean free path λ, which isn't calculated. Correlations that make electrons heavier are left out.", "These are the figures of the magnetic order that is given, and can change much with that order.", "The remaining notes are on the crystal's structure and ground state.", "r²SCAN can give a metal moments that are too large, or that the real one lacks, and can choose the wrong order."], "values": {"plasma_frequency_eV": 2.58, "rms_fermi_velocity_1e5_m_per_s": 2.0, "resistivity_times_mean_free_path_1e-16_ohm_m2": 17.5, "lowest_plasma_frequency_eV": 2.0, "highest_plasma_frequency_eV": 3.03, "resistivity_times_mean_free_path_along_best_axis_1e-16_ohm_m2": 14.7, "resistivity_times_mean_free_path_along_worst_axis_1e-16_ohm_m2": 28.3}, "structure": {"cell": {"a": 8.407, "b": 3.805, "c": 8.186, "beta": 107.6}, "sites": [["Ti", "4i", 0.0266, 0, 0.3442], ["Ti", "4i", 0.3382, 0, 0.1087], ["Ni", "2a", 0, 0, 0], ["Ni", "4i", 0.342, 0, 0.4469], ["Pt", "4i", 0.3221, 0, 0.7744]], "relaxed_in": "r²SCAN", "starting_structure": "a calculated one from the Alexandria database"}, "ground_state": {"method": "r²SCAN", "program": "dft", "energy_above_hull_meV_per_atom": 95, "magnetic_order": "antiferromagnetic"}, "notes_on_the_results": {"notes": ["The plasma frequency is 3.03 eV along [10−1], 2.60 along b and 2.00 at 2° from [101], with a root mean square of 2.58. On their own k-mesh, these sums have 0.88 states per eV and atom at the Fermi level.", "The resistivity times λ is 14.7 × 10⁻¹⁶ Ω m² along b, 14.7 along [10−1] and 28.3 at 3° from [101], with a harmonic mean of 17.5."]}, "run_times": {"this_property": ["r²SCAN single point with band energies, 29 runs (18 atoms, 392 k-points, spin-polarised): from 61 s (bands at 82 k-points) to 2.5 min (bands at 262 k-points) on 16 vCPUs, summing to 47 min.", "BoltzTraP2, band interpolation and Boltzmann transport, 4 runs (18 atoms, 22 bands): from 7 s (82 irreducible k-points) to 21 s (1,828 irreducible k-points) on 4 vCPUs (Intel Xeon), summing to 43 s.", "BoltzTraP2, band interpolation and Boltzmann transport (18 atoms, 22 bands, 5,201 irreducible k-points): 72 s on 32 vCPUs (Intel Xeon).", "Together these used 13 vCPU-hours."]}}